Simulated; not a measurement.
{"formula": "La4RhGe", "space_group": "C2/c", "property": "plasma frequency and Fermi velocity", "method": {"name": "r²SCAN", "program": "The DFT code and BoltzTraP2 26.3.1", "known_error": "In our tests on 28 metals, its plasma frequencies missed the measured ones by 13% in the median and were mostly too high, most of all in the magnets Fe and FeSn, at 1.7 and 2.6 times the measured."}, "notes": ["BoltzTraP2 interpolated the bands from 1294 irreducible k-points. The sums over the Fermi surface are at 300 K, without spin–orbit coupling. The plasma frequency is Drude's, unscreened. All electrons are taken to have one mean free path λ, which isn't calculated. Correlations that make electrons heavier are left out."], "caution": "The crystal's structure or ground state is in some doubt; see the notes after the results.", "structure": {"cell": {"a": 8.956, "b": 14.38, "c": 6.296, "beta": 119.58}, "sites": [["La", "8f", 0.1199, 0.1928, 0.0771], ["La", "8f", 0.2179, 0.4346, 0.3225], ["Rh", "4e", 0, 0.0067, 0.25], ["Ge", "4e", 0, 0.6203, 0.25]], "relaxed_in": "r²SCAN", "starting_structure": "a calculated one from the Alexandria database"}, "values": {"plasma_frequency_eV": 2.19, "rms_fermi_velocity_1e5_m_per_s": 2.76, "resistivity_times_mean_free_path_1e-16_ohm_m2": 30.2, "lowest_plasma_frequency_eV": 1.76, "highest_plasma_frequency_eV": 2.57, "resistivity_times_mean_free_path_along_best_axis_1e-16_ohm_m2": 22.3, "resistivity_times_mean_free_path_along_worst_axis_1e-16_ohm_m2": 44.6}, "ground_state": {"method": "r²SCAN", "program": "dft", "energy_above_hull_meV_per_atom": 78, "magnetic_order": "none", "kind_of_order_is_decided_in_this_method": false}, "notes_on_the_results": {"notes": ["The plasma frequency is 2.57 eV at 5° from c, 2.15 at 5° from the normal to the bc plane and 1.76 along b, with a root mean square of 2.19. On their own k-mesh, these sums have 0.71 states per eV and atom at the Fermi level.", "The resistivity times λ is 22.3 × 10⁻¹⁶ Ω m² along c, 31.3 normal to the bc plane and 44.6 along b, with a harmonic mean of 30.2.", "The remaining notes are on the crystal's structure and ground state.", "The magnetic order is undecided, since the lowest states are too close to rank with confidence."]}, "run_times": {"this_property": ["r²SCAN single point with band energies, 7 runs (12 atoms, 147 k-points): from 23 s (bands at 77 k-points) to 1.9 min (bands at 320 k-points) on 16 vCPUs, summing to 7.3 min.", "BoltzTraP2, band interpolation and Boltzmann transport, 4 runs (12 atoms, 9 bands): from 3 s (77 irreducible k-points) to 10 s (1,294 irreducible k-points) on 4 vCPUs (AMD EPYC), summing to 21 s.", "Together these used 2.0 vCPU-hours."]}}